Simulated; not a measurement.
{"formula": "La2NiIr4As3", "space_group": "P-4m2", "property": "electric field gradients and quadrupole couplings", "method": {"name": "r²SCAN", "program": "our DFT code", "known_error": "These runs use our DFT code's usual PAW data, as the ground state did."}, "notes": ["The gradients are for atoms at rest. Vzz is the tensor's principal value of largest size. A coupling is the size of eQVzz/h, for the isotope's tabulated quadrupole moment Q (Stone, IAEA, INDC(NDS)-0833, 2021). A site's number counts its element's sites in the structure's order.", "Spin–orbit coupling is left out, which can move the gradients at and beside Ir. In our tests it moved some heavy elements' by next to nothing, and Bi's in Bi₂Se₃ by over half.", "The gradients are those of the magnetic state, whose order, uneven filling of the orbitals or slight distortion can give a site a gradient or an asymmetry that the structure's symmetry forbids. Where it makes a site's atoms differ, the largest is given. An NQR line leaves out the hyperfine field of that order, which would split it.", "The remaining notes are on the crystal's structure and ground state.", "r²SCAN can give a metal moments that are too large, or that the real one lacks, and can choose the wrong order."], "caution": "Some of these results are doubtful; see the notes after them.", "values": {"sites": {"La": {"Vzz_1e21_V_per_m2": -2.23, "asymmetry": 0.26, "isotope": "139La", "quadrupole_coupling_size_MHz": 11.1, "highest_NQR_line_MHz": 2.36}, "Ni": {"Vzz_1e21_V_per_m2": -0.95, "asymmetry": 0.06, "isotope": "61Ni", "quadrupole_coupling_size_MHz": 3.71, "highest_NQR_line_MHz": 1.85}, "Ir1": {"Vzz_1e21_V_per_m2": -11.6, "asymmetry": 0.0, "Vzz_axis": "along c", "isotope": "191Ir", "quadrupole_coupling_size_MHz": 229, "highest_NQR_line_MHz": 114}, "Ir2": {"Vzz_1e21_V_per_m2": -7.92, "asymmetry": 0.0, "Vzz_axis": "along c", "isotope": "191Ir", "quadrupole_coupling_size_MHz": 156, "highest_NQR_line_MHz": 78.1}, "Ir3": {"Vzz_1e21_V_per_m2": 19.5, "asymmetry": 0.79, "Vzz_axis": "at right angles to c", "isotope": "191Ir", "quadrupole_coupling_size_MHz": 385, "highest_NQR_line_MHz": 212}, "As1": {"Vzz_1e21_V_per_m2": 0.38, "asymmetry": 0.08, "isotope": "75As", "quadrupole_coupling_size_MHz": 2.83, "highest_NQR_line_MHz": 1.42}, "As2": {"Vzz_1e21_V_per_m2": -4.35, "asymmetry": 0.23, "isotope": "75As", "quadrupole_coupling_size_MHz": 32.7, "highest_NQR_line_MHz": 16.5}}}, "structure": {"cell": {"a": 4.231, "c": 10.148}, "sites": [["La", "2g", 0, 0.5, 0.2404], ["Ni", "1a", 0, 0, 0], ["Ir", "1c", 0.5, 0.5, 0.5], ["Ir", "1d", 0, 0, 0.5], ["Ir", "2g", 0, 0.5, 0.8763], ["As", "1b", 0.5, 0.5, 0], ["As", "2g", 0, 0.5, 0.6385]], "relaxed_in": "r²SCAN", "starting_structure": "a calculated one from the Alexandria database"}, "ground_state": {"method": "r²SCAN", "program": "our DFT code", "energy_above_hull_meV_per_atom": 26, "magnetic_order": "antiferromagnetic", "kind_of_order_is_decided_in_this_method": false}, "notes_on_the_results": {"notes": ["By Löwdin's projections in our DFT code, Ir1's d orbitals hold 8.08 electrons, and dxy + dx²−y² − (dxz + dyz)/2 − dz² is −0.19, with z along the axis of Vzz; Ir2's d orbitals hold 8.09 electrons, and dxy + dx²−y² − (dxz + dyz)/2 − dz² is −0.15, with z along the axis of Vzz; Ir3's d orbitals hold 8.12 electrons, and dxy + dx²−y² − (dxz + dyz)/2 − dz² is −0.04, with z along the axis of Vzz. These counts move charge from anions to cations, so they compare only between sites with like neighbours, and to about 0.03 electron. A positive imbalance makes Vzz more positive, but uneven p orbitals, which aren't counted, often outweigh it.", "The gradient at Ir1, Ir2 and Ir3 is less sure than the known error says.", "The gradient at Ni is less sure than the known error says. In our repeats of gradients over 0.3 × 10²¹ V/m² that passed our other checks, our DFT code's and VASP's sizes differed by over a quarter at 17 of 48 sites of Ni, against 4% of the sites of most other elements.", "At La, Ni, As1 and As2, a coarser mesh of k-points may change the gradient by up to a quarter, or by 0.04 × 10²¹ V/m² where it is small.", "The remaining notes are on the crystal's structure and ground state.", "The magnetic order is undecided, since the lowest states are too close to rank with confidence."]}, "run_times": {"this_property": ["Our DFT code, r²SCAN single point with electric field gradients (40 atoms, 144 k-points, spin-polarised): 11 min on 16 vCPUs (Intel Xeon).", "Our DFT code, r²SCAN single point with electric field gradients on a coarser k-mesh as a check (40 atoms, 98 k-points, spin-polarised): 4.0 min on 16 vCPUs (Intel Xeon).", "Our DFT code, r²SCAN single point (40 atoms, 144 k-points, spin-polarised): 7.5 min on 16 vCPUs (AMD EPYC).", "Together these used 6.0 vCPU-hours."]}}